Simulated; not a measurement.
{"formula": "PbAl4O7", "space_group": "Pmn2_1", "property": "spin–orbit splittings at the band edges", "method": {"name": "r²SCAN with spin–orbit coupling", "program": "dft", "known_error": "In our tests on 11 semiconductors with no atom heavier than tellurium, r²SCAN's split-off energies were typically 5% under the measured ones (in Carrier and Wei, arXiv:cond-mat/0403409), while its gaps are usually too narrow, and its spin splittings have had only one test against measurement (Sakano et al., arXiv:1205.3005)."}, "notes": ["The bands, and so the gap, were made self-consistent with spin–orbit coupling, with no atom moved.", "Coordinates of k are in the reciprocal axes of the conventional cell.", "The remaining notes are on the crystal's structure and ground state.", "The gap in r²SCAN is typically 20 to 30% too narrow, by our tests.", "With spin–orbit coupling a gap in r²SCAN is usually too narrow, so it needn't be nearer the real one than the gap without."], "structure": {"cell": {"a": 12.741, "b": 5.164, "c": 4.938}, "sites": [["Pb", "2a", 0, 0.1661, 0], ["Al", "4b", 0.1199, 0.6733, 0.3793], ["Al", "4b", 0.2475, 0.1739, 0.366], ["O", "2a", 0, 0.7992, 0.2667], ["O", "4b", 0.1312, 0.3441, 0.2949], ["O", "4b", 0.1389, 0.7187, 0.7205], ["O", "4b", 0.2212, 0.8629, 0.2169]], "relaxed_in": "r²SCAN", "starting_structure": "a calculated one from the Alexandria database"}, "values": {"r²SCAN_gap_without_the_coupling_eV": 4.22, "r²SCAN_gap_with_the_coupling_eV": 3.93, "valence_top_at": "zone-boundary point k = (0, 0.5, 0)", "conduction_bottom_at": "near k = (0.08, 0, 0)", "valence_spin_splitting_meV": 0, "valence_spin_splitting_coefficient_α_eV_Å": "under 0.05", "conduction_spin_splitting_meV": 25, "conduction_spin_splitting_coefficient_α_eV_Å": 0.3}, "ground_state": {"method": "r²SCAN", "program": "dft", "energy_above_hull_meV_per_atom": 56, "magnetic_order": "none"}, "notes_on_the_results": {"notes": ["Without the coupling, neither edge is a threefold level that lies clear of the other bands, so no split-off energy is given.", "Spins at the valence edge: the band's two branches lie within 1 meV of each other. Near the zone-boundary point k = (0, 0.5, 0) they have no splitting that is linear in k, or one with a coefficient under 0.05 eV Å. The fit gives about 0.039, which is too small to be resolved here.", "Spins at the conduction edge: the band's two branches lie 25 meV apart. The edge lies 0.041 Å⁻¹ from Γ, where time reversal makes them meet, and 4.3 meV lower than the band there. Near Γ they part by 2αk, with a linear coefficient α of 0.30 eV Å along [1 0 0], 0.07 along [0 1 0], and next to nothing at right angles to both. The spins keep mostly to one axis, along [0 1 0]. Their component along it makes up 97% of their squared length, with each direction of k weighted by its splitting squared. Rashba's pattern makes up 68% of the spins' squared length, with the same weights."]}, "run_times": {"this_property": ["r²SCAN+SOC single point with band energies (24 atoms, 32 k-points, with a search for the band edges over many further k-points): 67 s on 16 vCPUs (Intel Xeon)."]}}